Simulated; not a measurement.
{"formula": "Cu4Zn3Al", "space_group": "I4/mmm", "property": "relaxed structure and formation energy", "method": {"name": "r²SCAN", "program": "dft", "known_error": "On alloys and other crystals with few anions or none in our tests, it missed measured formation enthalpies by 0.05 eV per atom and volumes by 1.5% on average. Its competing phases and elements may have used any of our builds. Put on one zero, their energies agreed within 0.13 meV per atom in nine of ten, but about one magnetic run in fifty ended in another state."}, "notes": ["A learned potential took the relaxation's first steps, and DFT finished it. No distortion of lower symmetry was looked for, except any that an order of spins or orbitals brings, so the crystal may be unstable against one.", "The hull is built from a list of measured and predicted phases of these elements, in the same method. Most of those were relaxed by a learned potential and then loosely by DFT, which in a few left the potential's cell as it was.", "In our tests the cohesive energies of 22 transition metals missed by 0.4 eV per atom on average, and a compound carries its elements' errors in proportion.", "The states at the Fermi level are averaged over about 0.1 eV.", "A label such as Zn1 counts that element's sites, in the structure's order.", "The formation energy is relative to fcc Cu, hcp Zn and fcc Al.", "Our list of phases has no other structure of this formula, so none was compared."], "values": {"formation_energy_eV_per_atom": -0.149, "energy_above_hull_meV_per_atom": 18, "cohesive_energy_eV_per_atom": 3.1, "band_gap_eV": 0.0, "states_at_fermi_level_per_eV_per_atom": 0.21, "unenhanced_sommerfeld_coefficient_mJ_per_K2_per_mol_of_atoms": 0.49, "density_g_per_cm3": 7.9, "volume_Å3_per_atom": 12.54, "magnetic_order": "none", "dimensions_of_bonding": 3, "is_polar": false, "nearest_neighbours_Å": {"Cu–Zn": 2.53, "Cu–Al": 2.54}, "neighbours": {"Cu": "6 Zn (4 at 2.53 and 2 at 2.54 Å), 2 Al at 2.54 Å and 6 Cu (1 at 2.92 and 5 at 2.93 Å)", "Zn1": "8 Cu at 2.54 Å, 2 Zn at 2.93 Å and 4 Al at 2.93 Å", "Zn2": "8 Cu at 2.53 Å, 1 Al at 2.93 Å and 5 Zn at 2.93 Å", "Al": "8 Cu at 2.54 Å and 6 Zn at 2.93 Å"}, "lowest_mixture_of_other_formulas": [{"formula": "Cu5Zn8", "space_group": "I-43m", "share_of_atoms": 0.609, "formation_energy_eV_per_atom": -0.126, "structure_is_from": "the Materials Project"}, {"formula": "Cu9Al4", "space_group": "P-43m", "share_of_atoms": 0.366, "formation_energy_eV_per_atom": -0.23, "structure_is_from": "the Materials Project"}, {"formula": "CuAl", "space_group": "C2/m", "share_of_atoms": 0.025, "formation_energy_eV_per_atom": -0.238, "structure_is_from": "the Materials Project"}], "energy_above_that_mixture_meV_per_atom": 18}, "structure": {"cell": {"a": 4.141, "c": 11.703}, "sites": [["Cu", "8g", 0, 0.5, 0.1252], ["Zn", "2a", 0, 0, 0], ["Zn", "4e", 0, 0, 0.25], ["Al", "2b", 0, 0, 0.5]], "relaxed_in": "r²SCAN", "before_relaxation": {"source": "a calculated one from the Alexandria database", "space_group": "I4/mmm", "cell": {"a": 4.195, "c": 11.894}, "sites": [["Cu", "8g", 0, 0.5, 0.1245], ["Zn", "2a", 0, 0, 0], ["Zn", "4e", 0, 0, 0.2498], ["Al", "2b", 0, 0, 0.5]]}}, "notes_on_the_results": {"notes": ["The relaxed crystal is itself among the listed phases, one from Alexandria.", "No lower state came from starting with parallel spins."]}, "run_times": {"relaxation_and_ground_state": ["The learned potential PET-MAD, first guess at the structure, which DFT may not use (8 atoms): 14 s on 4 vCPUs (AMD EPYC).", "r²SCAN single point, 5 runs (8 atoms): from 6 s (288 k-points, light settings) to 11 s (864 k-points) on 4 vCPUs (AMD EPYC), summing to 44 s.", "r²SCAN relaxation (8 atoms, 400 k-points, 8 steps): 18 s on 4 vCPUs (AMD EPYC).", "r²SCAN relaxation (8 atoms, 864 k-points, 11 steps): 17 s on 16 vCPUs (AMD EPYC).", "r²SCAN single point with band energies (8 atoms, 512 k-points, bands at 187 k-points): 24 s on 4 vCPUs (AMD EPYC).", "Together these used 11 vCPU-minutes."]}}